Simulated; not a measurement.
{"formula": "Sr2MnPt7P3", "space_group": "I-4m2", "property": "magnetic moments under pressure", "method": {"name": "r²SCAN, from cells of slightly less and more volume with the shape and atoms relaxed, at 0 K", "program": "dft", "known_error": "In our tests of r²SCAN on three strongly magnetic metals, the net moment's fall with pressure was within 12% of the measured one in two of them, but three times too small in YFe₂, and in 29 crystals whose d ln m/d ln V was 1 or more, another meta-GGA found no magnetic order in half, and typically differed by a factor of two in the rest."}, "notes": ["The values leave out spin–orbit coupling.", "The remaining notes are on the crystal's structure and ground state.", "r²SCAN can give a metal moments that are too large, or that the real one lacks, and can choose the wrong order."], "caution": "The crystal's structure or ground state is in some doubt; see the notes after the results.", "structure": {"cell": {"a": 4.1, "c": 26.996}, "sites": [["Sr", "4e", 0, 0, 0.1648], ["Mn", "2a", 0, 0, 0], ["Pt", "2b", 0, 0, 0.5], ["Pt", "4e", 0, 0, 0.2934], ["Pt", "4f", 0, 0.5, 0.0707], ["Pt", "4f", 0, 0.5, 0.5718], ["P", "2c", 0, 0.5, 0.25], ["P", "4e", 0, 0, 0.3804]], "relaxed_in": "r²SCAN", "starting_structure": "a guess, made by putting other elements into another crystal's structure, and relaxing or resizing it with learned potentials"}, "values": {"log_moment_slope_with_log_volume": 0.06, "hydrostatic_bulk_modulus_GPa": 153}, "ground_state": {"method": "r²SCAN", "program": "dft", "energy_above_hull_meV_per_atom": 0, "magnetic_order": "ferromagnetic", "kind_of_order_is_decided_in_this_method": false}, "notes_on_the_results": {"notes": ["With 2% less and more volume (steps of 0.02 in ln V), and the shape and atoms relaxed, in the same magnetic order, the pressure changes by +3.22 and −2.90 GPa, which is a bulk modulus of 153 GPa. Each 1% of volume changes a by 0.37% and c by 0.26%.", "The integral of the spin density's size, which is 0.41 μB per atom, changes by −0.17% when squeezed and by +0.09% when stretched, so d ln m/d ln V is 0.06. The net moment changes by −0.010 and +0.008 μB per formula unit.", "The remaining notes are on the crystal's structure and ground state.", "The magnetic order is undecided, since the lowest states are too close to rank with confidence."]}, "run_times": {"this_property": ["r²SCAN relaxation in a fixed cell, 7 runs (13 atoms, 400 k-points, spin-polarised): from 22 s (1 step) to 51 s (4 steps) on 16 vCPUs (AMD EPYC), summing to 4.6 min."]}}